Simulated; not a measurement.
{"formula": "Ca5ZnO6", "space_group": "C2/m", "property": "point defect", "of": {"defect": "Ca vacancy", "site": ["Ca", "2a", 0, 0, 0]}, "method": {"name": "r²SCAN supercell at one k-point, searched from several starting structures in PBEsol, corrected for its size, and set against HSE06's band edges", "program": "VASP 6.6.1, with our DFT code for the band edges and the permittivity, and pydefect 0.10.1 for the correction", "known_error": "This sort of defect wasn't checked systematically, but donors' levels deeper than 0.1 eV were 0.4 eV from measured ones on average, and anion vacancies' 0.6 eV, and localised holes were up to 0.8 eV too deep; formation energies were 0.5 eV off for Schottky and Frenkel pairs, nearly all in halides, and a like calculation of neutral oxygen vacancies was 0.8 eV off."}, "notes": ["At a charge of 0 or above, the vacancy's holes can bond the anions around it in many ways. So further starting structures brought those anions together, or moved one towards the empty site. The most promising new structures, if any, were also relaxed in r²SCAN, and count where it finds them clearly lower. A still lower one isn't ruled out.", "The remaining notes are on the crystal's structure and ground state.", "The gap in r²SCAN is typically 20 to 30% too narrow, by our tests."], "caution": "Some of these results are doubtful; see the notes after them.", "values": {"host_band_gap_eV": 5.14, "stable_charges": [2, -1, -2], "further_charges_may_be_stable": true, "transition_levels": [{"charges": "+2/-1", "above_valence_band_eV": null, "below_conduction_band_eV": null}, {"charges": "-1/-2", "above_valence_band_eV": 1.12, "below_conduction_band_eV": 4.02, "kind": "hole localised at the defect"}], "formation_energy_with_fermi_level_at_valence_band_top_eV": {"+2": 1.88, "+1": 2.86, "0": 3.58, "-1": 3.83, "-2": 4.95}, "formation_energy_with_fermi_level_in_mid_gap_eV": -0.2, "growth_for_these_energies": {"favours_the_defect": "most", "chemical_potentials_from_elements_at_0_K_eV": {"Ca": -5.34}, "in_equilibrium_with": ["the phases into which the crystal would decompose, in its place", "O₂ gas at 1000 K and 1 bar", "solid CaO from the Materials Project"]}, "opposite_growth": {"chemical_potentials_from_elements_at_0_K_eV": {"Ca": -3.17}, "in_equilibrium_with": ["the phases into which the crystal would decompose, in its place", "elemental Zn", "solid CaO from the Materials Project", "solid ZnO from the Materials Project"], "adds_to_formation_energy_eV": 2.17}, "unpaired_electrons": {"+2": 0, "-1": 1, "-2": 0}}, "structure": {"cell": {"a": 5.769, "b": 10.009, "c": 5.758, "beta": 109.37}, "sites": [["Ca", "2a", 0, 0, 0], ["Ca", "4g", 0, 0.3361, 0], ["Ca", "4h", 0, 0.1672, 0.5], ["Zn", "2d", 0, 0.5, 0.5], ["O", "4i", 0.2589, 0, 0.7417], ["O", "8j", 0.2444, 0.3381, 0.7465]], "relaxed_in": "r²SCAN", "starting_structure": "a calculated one from the Alexandria database"}, "ground_state": {"method": "r²SCAN", "program": "our DFT code", "energy_above_hull_meV_per_atom": 58, "magnetic_order": "none"}, "notes_on_the_results": {"notes": ["Charges from +2 to −2 were calculated, in a supercell of 72 atoms whose images lie 10.0 Å apart. There, at one mean-value k-point, away from Γ, VASP relaxed 36 defect structures with PBEsol, and then, with r²SCAN, the best at each charge that the defect held. A relaxation stops, often at its first step in the second functional, once it is predicted to gain under 4 meV more in the first or 8 meV in the second, and that gain is counted. One that runs out of steps may have up to 50 meV left. The size correction (after Kumagai and Oba) uses a static permittivity of 27 to 72 by axis. Of three sites it is on the one that is lowest at a charge of −2, by 0.05 and 0.49 eV in PBEsol. Its other charges were started only there, and on another site its levels may differ.", "Aligned by the mean electrostatic potential, HSE06's valence-band top lies 0.73 eV below r²SCAN's, and its conduction-band bottom 0.24 eV above r²SCAN's, whose gap is 4.17 eV with the supercell's settings. Unless it is said below, a deep level stays put while those edges move, so its depth changes by that edge's shift.", "The level (+2/−1) isn't settled, since if the localised hole comes out too deep, it comes out too near the valence band. The crossing (+2/−2) doesn't depend on that, and lies 0.77 eV above the valence-band top. At the level (−1/−2) the hole is localised on and around one O (one with 4 Ca and 1 Zn neighbours). Its energy is taken from the orbital that it empties, in the distorted cell with that orbital filled, since r²SCAN would spread it out, and moves with the valence-band top from r²SCAN to HSE06. In our tests holes that spread this far over their neighbours came out 0.2 to 0.3 eV too deep in a cell of the usual size.", "At a charge of −2, its 6 nearest O (at first 2.35 to 2.43 Å away) move by 0.1 to 0.3 Å outwards. At a charge of +2, one O atom nearby moves 2.3 Å, into the empty site, and then has 2 O at 1.48 Å. At a charge of −1 the defect has the localised hole. 32% of its orbital is on one O, with 26% on one Zn and 30% in all on four more O nearby. The first O's bond to Zn, of 2.00 Å, shortens by 0.04 Å, and its 4 bonds to Ca, of 2.33 Å, lengthen by 0.05 Å.", "At a charge of 0 it or the atoms near it can rearrange, but the best such structure that was found misses being stable by 0.40 eV where it comes nearest: one O atom nearby moves 1.9 Å, and then has 1 O at 1.50 Å.", "These energies put the crystal 58 meV per atom above its competing phases of other formulas, so it is taken as level with them, which narrows the chemical potentials' range or fixes them.", "The following capture's numbers are only for information, and aren't settled, since the carrier is loosely trapped, and in GaN such a one's emission came out 0.8 eV too low. At a charge of −1 the defect can capture an electron from the conduction-band bottom, which frees 4.02 eV. The atoms then move, by 1.5 amu^½ Å in mass-weighted distance, and give 0.76 eV to phonons, so the emission peaks at 3.27 eV. Of that relaxation, 0.37 eV is the correction for the cell's size, mostly for the ions' polarisation beyond it. The motion and its forces are only those within the cell. By the forces that set off that motion, the phonons' mean energy is 60 meV, and so the Huang–Rhys factor is 13. That makes the band 0.50 eV wide at half its height in the cold, and 0.55 eV at 300 K. The two states' parabolas cross 3.5 eV up, which is the classical barrier to capture without light. Any error in HSE06's gap passes into these energies.", "With the Fermi level at the conduction-band bottom, Zn on Ca's site and a distant vacancy of Zn together cost 0.8 eV less, so there this vacancy may turn into such a pair. By this method a hole also traps itself in the perfect crystal, by 0.58 eV, so no more than the rest of its depth binds it to the defect.", "These numbers aren't settled, and are only for information. Counted from the valence-band top, the runs put the level (+2/−1) at 0.65 eV.", "O₂ is taken as no richer than at 1000 K and 1 bar, and all else is at 0 K. With the Fermi level less than 2.67 eV below the conduction-band bottom its energy is below zero, so it would form until it had pushed the Fermi level back. No growth is in equilibrium with so unstable a crystal. Its own atoms' chemical potentials are on average 0.06 eV higher than those that are used, and one element's may be many times that, which would shift the formation energies, but not the levels.", "Only the nearest neighbours are listed, so longer bonds may be left out. HSE06 often makes so wide a gap too narrow, by a few tenths of an eV or, in the widest, by over 2 eV, so levels may lie further from one edge or both than is given, and one just inside the true gap may be missed. The edges' error also passes into the formation energies of charged states, and of those with a shallow or localised carrier."]}, "run_times": {"this_property": ["Our DFT code, r²SCAN single point (12 atoms, 4×4×4 k-mesh): 4 s on 4 vCPUs (AMD EPYC 9R45).", "Our DFT code, HSE06 single point with band energies (12 atoms, 36 k-points, bands at 4 k-points): 48 s on 16 vCPUs (AMD EPYC).", "Our DFT code, r²SCAN single point with band energies (12 atoms, 5×5×5 k-mesh, bands at 4 k-points): 12 s on 4 vCPUs (AMD EPYC).", "Our DFT code, r²SCAN DFPT Γ-point phonons, permittivity and Born charges with their ground state (12 atoms, 4×4×4 k-mesh, further k-points of its own for the field's response): 31 s on 16 vCPUs (AMD EPYC).", "pydefect, finite-size charge corrections, 38 runs: 2 to 6 s each on 4 vCPUs (AMD EPYC), summing to 1.8 min.", "Its runs, timed or not, include those on the perfect crystal, and any on an element, but not those behind its hull of competing phases."]}}